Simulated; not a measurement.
{"material": "amorphous Ge₁₁Sb₁₀Te₇₉", "family": "selector and phase-change alloys", "design": {"base": "Te", "second": "Ge", "second_percent": 11, "third": "Sb", "third_percent": 10, "fourth": null, "fourth_percent": 0}, "nominal_atomic_percent": {"Ge": 11.0, "Sb": 10.0, "Te": 79.0}, "method": "One cell of this glass, which learned potentials quenched from the melt and DFT then relaxed. One cell's values scatter about the glass's. The melts were cooled under a load, which was chosen to bring six trial glasses near their measured densities. So fast a quench leaves more disorder than a real glass has, and the composition may really crystallise or unmix. VASP then calculated the cells in r²SCAN+rVV10 at one k-point, without spin. A cell counts as relaxed if no force is over 0.15 eV/Å. A learned potential proposes how the ions follow a strain or a field, and directions in which it slides are pinned. That can leave one cell's modulus a fifth too high. The moduli are Voigt's averages, an upper bound. Neighbours are counted within 0.4 Å of the sum of their covalent radii but not across four-membered rings, and their means are over the atoms. The mean bond length averages each kind of bond's median. The formation energy is from the elements' crystals and molecules, whose runs had their own cutoff and k-meshes, with no correction. The electrons' responses are plain r²SCAN's. The spectrum is of independent electrons on a finer mesh, with the empty bands raised by HSE06's shift. Tauc's line is fitted where α is 100,000 to 400,000 per cm. The index is at 1550 nm, from that spectrum alone. The index leaves out the defects' absorption, below the Tauc gap or under 0.25 eV in r²SCAN. A nearly gapless cell's index can be a fifth from the others'.", "check_against_measurements": {"summary": "Against measurements on chalcogenide films and glasses, this method's mean error, and its root-mean-square error in a change, were: density 3% low and 4% (32 cases, and 1 with no value); Young's modulus 14% low and 20% (32 cases); index 7% high and 11% (18 cases); dielectric constant κ 4% high and 24% (8 cases, and 2 with no value); Tauc gap 22% low and 29% (27 cases). Over amorphous materials of all sorts, they were 1% high and 2% for 50 bond lengths, and 1% high and 13% for 53 coordination numbers. Between like materials the Tauc gap did no better than predicting no change. There were too few cases to judge dielectric constant κ. No formation energy or thermal conductivity was compared.", "properties": {"density": {"bar": "met", "least_change_taken_as_resolved": "10%"}, "Young's modulus": {"bar": "missed, with an error in a change of 20%, against a bar of 13% and 44% for predicting no change", "least_change_taken_as_resolved": "22%"}, "refractive index": {"bar": "missed, with an error in a change of 11%, against a bar of 3.5% and 22% for predicting no change", "least_change_taken_as_resolved": "13%"}, "mean bond length": {"bar": "missed, with an error in a change of 2.7% among films, against a bar of 2% and 22% for predicting no change", "least_change_taken_as_resolved": "4%"}, "mean coordination number": {"bar": "missed, with an error in a change of 13% (15% among films), against a bar of 10% and 69% for predicting no change", "least_change_taken_as_resolved": "17%"}}, "failed": {"Tauc gap, between like materials": "an error in a change of 29%, against a bar of 9% and 24% for predicting no change"}}, "atoms_in_the_cell": {"Ge": 11, "Sb": 10, "Te": 79}, "density_g_per_cm3": 5.732, "youngs_modulus_gpa": 24.023, "mean_coordination": 2.48, "mean_bond_length_angstrom": 2.791, "formation_energy_ev_per_atom": 0.071, "bulk_modulus_gpa": 16.819, "shear_modulus_gpa": 9.518, "failures": [], "structure_from_the_learned_potential": {"cubic_cell_side_angstrom": 15.066, "positions_angstrom": {"Ge": [[10.277, 8.818, 7.589], [6.159, 0.596, 0.11], [13.681, 6.534, 5.924], [2.976, 6.037, 12.85], [10.141, 0.218, 7.551], [5.465, 13.392, 2.931], [5.13, 9.414, 2.344], [1.537, 11.27, 2.269], [14.745, 11.953, 12.081], [5.282, 10.654, 7.847], [8.114, 9.142, 10.332]], "Sb": [[11.804, 2.682, 5.218], [7.666, 8.609, 5.079], [5.177, 3.26, 3.069], [1.517, 10.162, 8.246], [9.921, 0.314, 14.46], [3.085, 7.143, 8.518], [6.414, 4.051, 13.177], [5.193, 1.64, 9.52], [1.343, 0.183, 8.932], [6.291, 5.77, 2.078]], "Te": [[1.288, 8.982, 0.904], [8.585, 14.492, 9.508], [7.552, 3.393, 7.867], [10.572, 6.118, 3.181], [4.33, 0.102, 4.546], [11.016, 3.229, 13.436], [2.358, 5.3, 6.497], [4.676, 11.245, 4.186], [5.42, 4.457, 5.726], [8.162, 7.422, 8.102], [14.177, 9.44, 12.057], [3.637, 14.964, 11.282], [14.216, 11.78, 3.698], [2.225, 8.312, 11.896], [11.799, 11.891, 2.206], [11.039, 3.43, 2.559], [13.433, 2.175, 14.213], [7.715, 9.285, 2.213], [11.17, 5.569, 6.138], [10.454, 9.329, 5.025], [3.176, 1.949, 7.603], [14.64, 2.995, 4.715], [13.335, 8.103, 1.426], [8.874, 12.812, 0.641], [1.941, 13.865, 4.988], [15.018, 1.908, 10.686], [8.055, 13.811, 3.227], [12.742, 10.48, 0.037], [8.624, 5.214, 11.423], [8.823, 11.662, 12.694], [14.896, 4.872, 7.754], [7.264, 9.405, 13.472], [12.494, 7.992, 8.79], [13.848, 9.205, 5.189], [6.275, 14.57, 7.995], [7.921, 5.575, 4.488], [7.337, 0.516, 12.851], [3.296, 12.397, 7.878], [13.427, 13.416, 13.825], [5.398, 6.029, 9.724], [11.534, 10.481, 11.552], [14.336, 0.371, 6.888], [4.494, 2.574, 14.958], [2.101, 12.182, 12.952], [1.043, 13.246, 0.317], [4.661, 8.548, 6.383], [13.959, 11.217, 7.858], [14.064, 13.154, 9.862], [0.158, 14.967, 3.022], [14.47, 5.57, 3.621], [12.218, 5.945, 14.972], [11.345, 14.977, 4.115], [9.115, 2.765, 10.24], [12.244, 1.594, 8.403], [6.346, 12.893, 11.837], [13.978, 5.825, 12.757], [1.077, 4.865, 14.252], [2.081, 1.884, 12.578], [4.084, 7.235, 3.286], [8.05, 1.553, 1.783], [0.603, 6.573, 10.031], [3.707, 4.199, 11.056], [10.713, 7.761, 11.686], [1.927, 1.422, 1.479], [11.155, 14.173, 12.133], [5.565, 10.198, 10.384], [11.778, 5.294, 8.978], [9.472, 7.835, 14.193], [9.467, 11.099, 8.72], [5.24, 6.479, 14.128], [1.584, 9.15, 5.602], [2.409, 3.781, 2.888], [10.922, 13.188, 6.251], [7.447, 11.488, 6.559], [3.865, 10.027, 0.149], [8.776, 1.779, 5.894], [4.928, 13.381, 0.398], [12.464, 0.489, 1.116], [8.301, 4.061, 0.302]]}}, "structure_relaxed_by_dft": {"cubic_cell_side_angstrom": 15.189, "positions_angstrom": {"Ge": [[10.31, 8.861, 7.604], [6.195, 0.617, 0.19], [13.845, 6.623, 5.924], [2.93, 6.028, 12.954], [10.169, 0.292, 7.78], [5.509, 13.526, 3.073], [5.208, 9.548, 2.407], [1.657, 11.056, 2.036], [14.939, 12.109, 12.106], [5.322, 10.693, 8.054], [8.086, 9.049, 10.329]], "Sb": [[11.85, 2.751, 5.213], [7.745, 8.544, 4.925], [5.183, 3.317, 3.0], [1.484, 10.244, 8.257], [10.035, 0.248, 14.689], [3.038, 7.297, 8.579], [6.424, 4.121, 13.274], [5.236, 1.658, 9.497], [1.332, 0.286, 8.917], [6.408, 5.81, 1.978]], "Te": [[0.946, 8.79, 0.831], [8.593, 14.587, 9.711], [7.543, 3.466, 7.915], [10.747, 6.217, 3.162], [4.304, 0.09, 4.713], [11.682, 3.062, 13.438], [2.275, 5.447, 6.554], [4.762, 11.337, 4.302], [5.516, 4.457, 5.678], [8.299, 7.335, 8.106], [14.275, 9.615, 12.25], [3.634, 14.998, 11.18], [14.361, 11.839, 3.6], [2.175, 8.345, 12.035], [11.864, 12.046, 2.373], [11.176, 3.522, 2.543], [13.918, 2.093, 14.739], [7.795, 9.334, 2.153], [11.301, 5.687, 6.084], [10.431, 9.453, 5.023], [3.212, 2.17, 7.614], [14.704, 3.074, 4.72], [13.4, 8.348, 1.363], [8.925, 12.947, 0.712], [1.965, 13.914, 5.123], [15.149, 1.783, 10.868], [8.111, 13.988, 3.331], [12.572, 10.658, 0.062], [8.772, 5.354, 11.657], [8.933, 11.85, 12.913], [14.96, 4.958, 7.85], [7.386, 9.533, 13.563], [12.522, 8.101, 8.866], [14.011, 9.305, 5.16], [6.327, 14.629, 8.116], [8.012, 5.569, 4.428], [7.37, 0.516, 13.011], [3.339, 12.442, 8.004], [13.656, 13.642, 13.822], [5.301, 6.048, 9.761], [11.656, 10.625, 11.721], [14.338, 0.557, 7.025], [4.515, 2.591, 15.054], [2.192, 12.232, 12.994], [1.096, 13.21, 0.252], [4.747, 8.604, 6.607], [14.109, 11.386, 7.847], [14.289, 13.327, 9.857], [0.247, 14.918, 3.045], [14.631, 5.634, 3.621], [12.108, 5.557, 14.758], [11.618, 15.098, 4.226], [9.149, 2.989, 10.327], [12.284, 1.76, 8.552], [6.461, 13.16, 12.124], [14.119, 5.978, 12.829], [1.003, 4.839, 14.348], [2.163, 1.703, 12.661], [4.256, 7.282, 3.265], [8.071, 1.568, 1.863], [0.529, 6.753, 10.107], [3.617, 4.247, 11.068], [10.833, 7.911, 11.642], [1.975, 1.341, 1.558], [11.259, 14.437, 12.269], [5.607, 10.243, 10.559], [11.923, 5.372, 8.967], [9.544, 7.884, 14.173], [9.456, 11.11, 8.806], [5.184, 6.532, 14.237], [1.583, 9.306, 5.557], [2.372, 3.747, 2.935], [11.054, 13.454, 6.455], [7.483, 11.519, 6.744], [3.891, 10.228, 0.293], [8.796, 1.783, 6.048], [4.976, 13.497, 0.52], [12.548, 0.28, 1.203], [8.401, 3.941, 0.128]]}}, "run_times": ["melt and quench on a learned NEP in LAMMPS, and an anneal on PET-MAD-S 1.6, 6 runs (100 atoms): 1,006 to 1,408 s each on 4 vCPUs (AMD EPYC).", "r²SCAN+rVV10 relaxation in VASP, 6 runs (100 atoms): 868 to 1,524 s each on 16 vCPUs (AMD EPYC, Intel Xeon).", "a step, with no result, 4 runs: 128 to 16,568 s each on 16 vCPUs (AMD EPYC, Intel Xeon).", "r²SCAN+rVV10 elastic constants in VASP, 6 runs (100 atoms): 943 to 2,086 s each on 16 vCPUs (AMD EPYC, Intel Xeon).", "HSE06 levels in VASP, 4 runs (100 atoms): 236 to 271 s each on 16 vCPUs (AMD EPYC, Intel Xeon).", "r²SCAN optical spectrum in VASP, 4 runs (100 atoms): 619 to 1,016 s each on 16 vCPUs (AMD EPYC)."]}